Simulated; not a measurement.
{"formula": "CaInNpCl6", "space_group": "P-31c", "property": "magnetic ground state among collinear orders", "method": {"name": "r²SCAN+rVV10", "program": "dft", "known_error": "On compounds of Ce, Yb and the actinides in our tests, it told rightly whether a magnet has a net moment or is an antiferromagnet in 29 of 41, and gave moments to 30 of 43 that have no magnetic order."}, "notes": ["The moments are spins alone, and a site's is that within a sphere whose radius is about 0.4 of its atom's shortest bond.", "The values with spin–orbit coupling rest on a further run, with no atom moved and the spins started along c. All the others leave it out. A small change in an actinide's spin doesn't show that the coupling matters little.", "A partly filled 5f shell has several states in r²SCAN, and a calculation can end in one that is up to 0.1 eV per atom above the lowest, with another gap and another ranking of the magnetic orders.", "The moments on neptunium are the spins alone, without the orbital moment, which opposes the spin and is usually as large or larger. The real moments on neptunium, and their order, may be quite different, or they may vanish.", "r²SCAN puts the filled 5f levels of neptunium too high and the empty ones too low, so the real gap may be much wider than r²SCAN's, as it was by 1.5 to 2 eV in our tests of three dioxides.", "With spin–orbit coupling a gap in r²SCAN+rVV10 is usually too narrow, so it needn't be nearer the real one than the gap without."], "caution": "Some of these results are doubtful; see the notes after them.", "structure": {"cell": {"a": 7.233, "c": 12.639}, "sites": [["Ca", "2c", "1/3", "2/3", 0.25], ["In", "2b", 0, 0, 0], ["Np", "2d", "2/3", "1/3", 0.25], ["Cl", "12i", -0.0026, 0.3676, 0.6315]], "relaxed_in": "r²SCAN+rVV10", "starting_structure": "a calculated one from the Alexandria database"}, "values": {"magnetic_order": "ferromagnetic", "kind_of_order_is_decided_in_this_method": false, "net_moment_μB_per_formula_unit": 4.0, "magnetisation_T": 0.16, "site_moments_μB": {"Np": 3.68}, "with_spin_orbit": {"sizes_of_spin_moments_μB": {"Np": 3.55}, "net_spin_moment_μB_per_formula_unit": 3.87}, "without_it_on_the_same_k_points": {"sizes_of_spin_moments_μB": {"Np": 3.68}, "net_spin_moment_μB_per_formula_unit": 4.0}, "list_of_orders": [{"order": "spins opposed in 2/3 of the Np–Np pairs at 7.23 Å and half at 7.57 Å", "energy_meV_per_magnetic_atom": -0.1}, {"order": "spins opposed in 2/3 of the Np–Np pairs at 7.23 Å and 1/3 at 7.57 Å", "energy_meV_per_magnetic_atom": 0.0}, {"order": "spins opposed in 2/3 of the Np–Np pairs at 7.23 Å and 2/3 at 7.57 Å", "energy_meV_per_magnetic_atom": 0.0}, {"order": "parallel spins", "energy_meV_per_magnetic_atom": 0}]}, "ground_state": {"method": "r²SCAN+rVV10", "program": "dft", "energy_above_hull_meV_per_atom": 85}, "notes_on_the_results": {"notes": ["By their coarse meshes of k-points, the list's energies can be several meV off.", "The magnetic order is undecided, since the lowest states are too close to rank with confidence. One of them has opposed spins and no net moment, and the values are for another. The spins lie 7.2 Å or more apart and hardly couple, so they would be paramagnetic at all but the lowest temperatures.", "This is the lowest state found from six collinear starts. The list's distances and energies, per Np, are from rougher runs with fewer k-points, on the structure relaxed from parallel spins. The differences below zero are too small for those runs to tell, and the lowest had no final run. The list leaves out further states, from 0.0 up."]}}